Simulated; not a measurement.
{"material": "amorphous SiO₂/largely crystalline HfO₂ with an oxide layer of 50% In and 50% Sc", "family": "dipole layers between amorphous silica and largely crystalline hafnia", "design": {"dopant": "In", "codopant": "Sc", "share": 50}, "added_cations_1e14_per_cm2": {"In": 3.63, "Sc": 3.63}, "method": "Learned potentials made this structure. NEP89 quenched the two films, and PET-MAD relaxed them, and then, with every mass set to 25 u, melted the middle of the stack at 5000 K, held it at 3200 K for 4.5 ps, cooled it to 1400 K in 9 ps and then to 100 K, and relaxed it. r²SCAN at 500 eV (PAW, Γ point, dipole correction) then relaxed it for up to 12 steps, towards 0.12 eV/Å. Atoms tagged 0 stayed where the potentials put them, and those tagged 2 moved as one body. The undoped stacks' and crystalline oxides' values were calculated beforehand in the DFT code, with the same PAW files. A threshold shift is the vacuum step of a blank, which is the same stack with a layer of HfO₂, less this stack's.", "check_against_measurements": "This method missed its check: for six elements, differences between mean shifts were 0.32 V off, where 0.25 was allowed and predicting no change gives 0.44. That supports a large change's direction, and not its size. The other quantities are unchecked. No measured shift was compared for In. Measured with Sc alone, in other stacks: −0.05 V for a whole film of its oxide, with fixed charge taken out (Adachi et al., ECS Transactions 11(4), 157, 2007).", "limits": "There is no silicon channel, gate metal or fixed charge, and the layer was put at the interface by hand. The potentials have no explicit long-range electrostatics. PET-MAD's energies favour large dipoles more than r²SCAN's do, so it probably exaggerates differences between layers. The slab's free faces can set its gap. The melt's height is fixed by an assumed volume for each oxide, which the added thickness mostly repeats.", "note": "This is one small glass. Its step scatters from glass to glass by 0.6 to 1.2 V, depending on the layer, so only the mean of many is a prediction. A state's shares are as the DFT code divides it among the atoms, and another division would give other shares.", "zero_of_the_shifts": "The blank only adds HfO₂ to HfO₂, which should shift nothing, yet its vacuum step lies 0.26 ± 0.05 V from that of the stack with no layer, for an unknown cause. So the zero of these shifts is unsure by about that much, and those from the blank were mostly more negative than the measured ones. This layer's mean shift is negative from the blank and positive from the stack with no layer, so the calculation doesn't show which way it moves a threshold.", "threshold_shift_of_all_cells_V": {"mean": -0.08, "standard_error": 0.066, "cells": 127, "mean_from_the_stack_with_no_layer": 0.192}, "r2SCAN": {"vacuum_step_hafnia_less_silica_eV": -0.291, "slab_gap_eV": 3.165, "highest_filled_state_shares": {"O": 0.93, "Si": 0.02, "Hf": 0.02, "Sc": 0.03, "In": 0.0}, "lowest_empty_state_shares": {"O": 0.57, "Si": 0.13, "Hf": 0.01, "Sc": 0.04, "In": 0.25}, "threshold_shift_V": -1.354, "largest_force_left_eV_per_angstrom": 0.101, "dopants": {"In": {"effective_coordination_number": 4.34, "oxygen_bond_angstrom": 2.076, "share_of_its_oxygens_on_Si": 0.6, "share_of_its_oxygens_on_Hf": 0.33}, "Sc": {"effective_coordination_number": 4.89, "oxygen_bond_angstrom": 2.095, "share_of_its_oxygens_on_Si": 0.45, "share_of_its_oxygens_on_Hf": 0.6}}, "Si_O_Si_bridges": 41, "oxygens_on_one_Si": 14, "O_O_bonds": 0}, "structure_from_the_learned_potentials": {"cell_angstrom": [10.5, 10.5, 29.0], "elements": "O Si Si O O Si Si O O Si O O Si O O O O O Si O O O O O O O O O Si O O Si O O O Si Si O O O Si O O O Si O O Si O O Si Si Si O Si O O O O Si O O Si Si Si O Si Si O O O O O O Hf O Hf Hf O O O O Hf Hf O Hf O O O O O O Hf Hf O O Hf Hf O O Hf O O Hf Hf O O O O Hf Hf O O Hf O O Hf O O O O O Hf O O Hf O Hf O Hf O O O O Hf O O O Hf O O O O Hf O Sc O O O In O Sc O In In Sc O O Sc O In O O O", "tags": "01110100000101101000111101010101000000001111011110100011100101011101100111221122212122111222121122112212222111121121112212121211122222121122112111111111111111111111", "positions_angstrom": [[0.079, 10.281, 7.806], [7.769, 5.212, 11.095], [9.069, 7.944, 10.48], [1.778, 9.158, 17.515], [1.404, 2.57, 7.602], [6.08, 3.754, 9.066], [5.028, 10.358, 7.17], [2.867, 2.865, 5.492], [10.083, 4.404, 7.826], [9.795, 4.608, 6.214], [2.537, 8.238, 8.574], [7.445, 4.244, 9.816], [1.362, 2.436, 5.981], [7.266, 9.572, 13.856], [4.091, 0.593, 10.9], [9.0, 10.304, 5.647], [8.607, 8.632, 11.848], [5.268, 10.115, 8.749], [1.043, 3.939, 8.402], [8.203, 4.44, 5.863], [8.867, 9.025, 9.266], [6.381, 5.136, 11.948], [1.292, 9.778, 9.957], [10.497, 6.509, 12.928], [4.459, 1.349, 6.867], [0.435, 9.912, 12.428], [0.972, 0.906, 5.59], [4.429, 8.356, 10.558], [0.024, 10.211, 6.168], [10.23, 4.849, 14.862], [4.045, 9.175, 6.637], [4.538, 2.14, 11.225], [6.815, 3.069, 7.646], [0.403, 8.743, 5.647], [2.076, 5.134, 8.007], [9.358, 0.05, 8.858], [3.682, 5.298, 8.229], [0.218, 3.483, 5.454], [10.279, 6.094, 5.764], [7.656, 1.917, 5.527], [3.302, 7.809, 14.429], [9.612, 7.227, 15.954], [0.235, 7.625, 10.435], [3.26, 3.204, 11.341], [0.621, 7.326, 6.387], [4.849, 5.125, 9.466], [5.384, 2.229, 12.568], [5.023, 9.848, 10.357], [6.431, 9.925, 11.21], [2.228, 7.192, 6.177], [10.255, 4.971, 13.167], [4.264, 2.882, 6.338], [7.805, 0.562, 6.392], [8.265, 0.832, 7.937], [0.582, 0.257, 11.075], [5.382, 2.56, 9.873], [8.246, 6.572, 10.339], [6.435, 10.212, 6.388], [4.238, 3.925, 7.595], [10.389, 5.792, 16.203], [4.31, 6.599, 7.476], [8.88, 4.706, 12.217], [3.308, 7.849, 7.186], [1.638, 3.165, 11.389], [1.018, 8.367, 9.123], [9.762, 0.789, 10.221], [7.058, 3.302, 6.075], [7.077, 8.964, 12.381], [0.941, 3.996, 12.595], [5.545, 3.432, 5.458], [0.199, 7.421, 7.972], [1.327, 1.603, 11.482], [3.685, 6.764, 15.631], [6.445, 7.244, 15.975], [4.23, 3.791, 22.02], [0.348, 3.794, 23.495], [7.873, 7.449, 17.304], [5.773, 8.987, 19.369], [5.645, 5.546, 21.538], [3.116, 5.541, 21.732], [2.79, 0.29, 23.543], [4.119, 0.455, 16.224], [6.894, 2.04, 23.121], [0.417, 5.658, 19.34], [8.367, 5.541, 21.733], [6.894, 9.04, 23.121], [1.707, 0.196, 19.565], [9.714, 0.294, 19.806], [4.242, 5.667, 18.0], [8.039, 7.29, 23.545], [5.599, 3.794, 23.493], [5.643, 2.044, 21.535], [3.273, 3.662, 18.161], [1.645, 9.039, 23.122], [6.974, 3.788, 19.758], [7.186, 2.085, 17.782], [1.644, 5.54, 23.123], [4.231, 7.291, 22.022], [9.504, 5.276, 17.549], [1.753, 7.237, 19.349], [1.644, 2.04, 23.121], [0.349, 0.294, 23.494], [9.554, 8.935, 17.982], [9.482, 3.791, 22.021], [9.481, 7.293, 22.021], [0.348, 7.296, 23.497], [0.394, 2.045, 21.537], [9.652, 3.909, 19.864], [7.0, 7.292, 19.134], [5.311, 5.48, 16.121], [5.731, 5.595, 19.452], [3.117, 9.04, 21.733], [1.279, 5.99, 17.044], [8.322, 3.709, 18.294], [8.04, 0.29, 23.543], [1.628, 3.995, 19.328], [8.525, 0.309, 18.063], [2.07, 1.989, 17.86], [2.789, 7.288, 23.545], [3.116, 2.043, 21.732], [7.048, 9.328, 17.423], [8.366, 9.042, 21.733], [3.25, 0.237, 18.057], [2.79, 3.79, 23.546], [9.77, 7.235, 19.929], [9.48, 0.292, 22.02], [4.485, 0.24, 19.816], [5.964, 1.957, 19.505], [7.042, 0.213, 19.557], [4.23, 0.292, 22.02], [5.598, 0.295, 23.494], [0.396, 5.546, 21.538], [8.367, 2.042, 21.731], [5.598, 7.294, 23.496], [0.537, 8.971, 19.409], [0.395, 9.044, 21.537], [6.546, 0.943, 15.427], [4.371, 8.898, 17.897], [6.895, 5.54, 23.122], [5.645, 9.044, 21.538], [4.61, 7.302, 19.973], [4.446, 3.84, 19.87], [8.04, 3.79, 23.545], [0.651, 2.005, 19.363], [9.677, 2.109, 17.99], [2.971, 7.347, 17.722], [3.939, 3.85, 16.28], [6.222, 7.622, 12.506], [9.448, 0.078, 16.011], [6.878, 3.447, 13.234], [4.581, 2.066, 18.073], [4.828, 6.757, 11.601], [3.15, 7.114, 12.903], [1.183, 8.034, 12.563], [8.348, 0.757, 14.412], [5.693, 9.612, 15.626], [8.628, 2.453, 13.456], [6.831, 5.201, 17.604], [5.2, 2.166, 16.07], [6.16, 4.03, 15.068], [0.291, 9.039, 16.031], [4.373, 8.966, 14.359], [1.728, 8.335, 14.651], [1.051, 3.767, 9.988]]}, "structure_after_r2SCAN": {"cell_angstrom": [10.5, 10.5, 29.0], "elements": "O Si Si O O Si Si O O Si O O Si O O O O O Si O O O O O O O O O Si O O Si O O O Si Si O O O Si O O O Si O O Si O O Si Si Si O Si O O O O Si O O Si Si Si O Si Si O O O O O O Hf O Hf Hf O O O O Hf Hf O Hf O O O O O O Hf Hf O O Hf Hf O O Hf O O Hf Hf O O O O Hf Hf O O Hf O O Hf O O O O O Hf O O Hf O Hf O Hf O O O O Hf O O O Hf O O O O Hf O Sc O O O In O Sc O In In Sc O O Sc O In O O O", "tags": "01110100000101101000111101010101000000001111011110100011100101011101100111221122212122111222121122112212222111121121112212121211122222121122112111111111111111111111", "positions_angstrom": [[0.079, 10.281, 7.806], [7.828, 5.206, 10.97], [9.077, 7.934, 10.428], [1.959, 9.174, 17.126], [1.404, 2.57, 7.602], [6.124, 3.73, 9.075], [5.028, 10.358, 7.17], [2.867, 2.865, 5.492], [10.083, 4.404, 7.826], [9.795, 4.608, 6.214], [2.537, 8.238, 8.574], [7.534, 4.26, 9.671], [1.362, 2.436, 5.981], [7.268, 9.45, 13.79], [4.106, 0.577, 10.883], [9.0, 10.304, 5.647], [8.612, 8.593, 11.794], [5.268, 10.115, 8.749], [1.043, 3.939, 8.402], [8.203, 4.44, 5.863], [8.87, 9.027, 9.23], [6.42, 5.033, 11.762], [1.284, 9.778, 9.954], [10.594, 6.487, 12.76], [4.459, 1.349, 6.867], [0.371, 9.881, 12.394], [0.972, 0.906, 5.59], [4.432, 8.33, 10.469], [0.024, 10.211, 6.168], [10.195, 4.802, 14.658], [4.045, 9.175, 6.637], [4.501, 2.119, 11.24], [6.815, 3.069, 7.646], [0.403, 8.743, 5.647], [2.076, 5.134, 8.007], [9.358, 0.05, 8.858], [3.682, 5.298, 8.229], [0.218, 3.483, 5.454], [10.279, 6.094, 5.764], [7.656, 1.917, 5.527], [3.447, 7.849, 14.12], [9.784, 7.298, 15.53], [0.238, 7.62, 10.379], [3.249, 3.192, 11.183], [0.621, 7.326, 6.387], [4.837, 5.125, 9.468], [5.145, 2.269, 12.707], [5.026, 9.819, 10.343], [6.422, 9.88, 11.198], [2.228, 7.192, 6.177], [10.306, 4.97, 13.009], [4.264, 2.882, 6.338], [7.805, 0.562, 6.392], [8.265, 0.832, 7.937], [0.554, 0.254, 11.074], [5.5, 2.572, 9.995], [8.264, 6.573, 10.216], [6.435, 10.212, 6.388], [4.238, 3.925, 7.595], [10.479, 5.855, 15.889], [4.31, 6.599, 7.476], [8.943, 4.692, 12.067], [3.308, 7.849, 7.186], [1.639, 3.124, 11.332], [1.014, 8.387, 9.095], [9.763, 0.806, 10.202], [7.058, 3.302, 6.075], [7.067, 8.858, 12.32], [0.994, 3.955, 12.541], [5.545, 3.432, 5.458], [0.199, 7.421, 7.972], [1.364, 1.563, 11.464], [3.846, 6.872, 15.348], [6.596, 7.244, 15.611], [4.326, 3.849, 21.526], [0.444, 3.852, 23.001], [8.042, 7.508, 16.903], [5.941, 9.086, 18.889], [5.741, 5.604, 21.043], [3.212, 5.599, 21.238], [2.886, 0.348, 23.049], [3.937, 0.496, 15.624], [6.99, 2.098, 22.627], [0.554, 5.72, 18.887], [8.463, 5.599, 21.239], [6.99, 9.097, 22.627], [1.817, 0.289, 19.081], [9.828, 0.364, 19.347], [4.384, 5.653, 17.549], [8.135, 7.347, 23.05], [5.695, 3.852, 22.998], [5.739, 2.102, 21.041], [3.382, 3.701, 17.621], [1.741, 9.096, 22.628], [7.09, 3.847, 19.336], [7.393, 2.097, 17.444], [1.74, 5.598, 22.629], [4.327, 7.349, 21.528], [9.524, 5.456, 17.205], [1.878, 7.304, 18.956], [1.74, 2.098, 22.627], [0.445, 0.352, 23.0], [9.716, 8.99, 17.537], [9.578, 3.849, 21.527], [9.577, 7.35, 21.527], [0.444, 7.353, 23.003], [0.49, 2.102, 21.043], [9.794, 3.954, 19.396], [7.093, 7.331, 18.697], [5.459, 5.512, 15.708], [5.865, 5.615, 18.979], [3.213, 9.098, 21.239], [1.375, 5.953, 16.708], [8.43, 3.761, 17.876], [8.136, 0.347, 23.049], [1.776, 4.044, 18.863], [8.652, 0.402, 17.661], [2.171, 2.059, 17.358], [2.885, 7.346, 23.051], [3.212, 2.1, 21.238], [7.218, 9.382, 17.014], [8.462, 9.099, 21.238], [3.323, 0.336, 17.562], [2.886, 3.848, 23.052], [9.879, 7.293, 19.442], [9.576, 0.35, 21.525], [4.579, 0.331, 19.305], [6.015, 2.027, 18.974], [7.135, 0.264, 19.143], [4.326, 0.349, 21.526], [5.694, 0.353, 22.999], [0.492, 5.603, 21.044], [8.463, 2.1, 21.237], [5.694, 7.352, 23.002], [0.678, 9.03, 18.957], [0.491, 9.102, 21.043], [6.487, 1.034, 15.095], [4.607, 9.06, 17.329], [6.991, 5.598, 22.628], [5.741, 9.102, 21.044], [4.638, 7.389, 19.394], [4.564, 3.822, 19.356], [8.136, 3.848, 23.051], [0.776, 2.111, 18.891], [9.847, 2.202, 17.508], [3.272, 7.434, 17.5], [3.921, 3.96, 15.703], [6.292, 7.468, 12.324], [9.574, 0.164, 15.639], [6.962, 3.328, 12.948], [4.724, 2.126, 17.414], [4.859, 6.663, 11.399], [3.215, 7.04, 12.66], [1.253, 8.027, 12.378], [8.325, 0.7, 14.141], [5.676, 9.661, 15.36], [8.562, 2.148, 12.817], [6.926, 5.18, 17.184], [4.89, 2.189, 15.164], [6.284, 4.045, 14.699], [0.435, 9.128, 15.66], [4.52, 8.984, 13.912], [1.897, 8.412, 14.347], [0.997, 3.745, 9.972]]}, "run_times": ["melt and quench of 2 cells with the learned potential PET-MAD, 64 runs (164 atoms): 2,557 to 7,213 s each on 4 vCPUs (AMD EPYC, Intel Xeon).", "r²SCAN relaxation, 128 runs (164 atoms): 101 to 719 s each on 16 vCPUs (AMD EPYC, Intel Xeon).", "HSE06 single point, 4 runs (164 atoms): 594 to 761 s each on 16 vCPUs (AMD EPYC, Intel Xeon)."]}